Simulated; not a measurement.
{"formula": "RbPrS2", "space_group": "R-3m", "property": "lattice thermal conductivity", "of": {"temperature_K": 300}, "method": {"name": "the phonons' Boltzmann equation with three-phonon, four-phonon and isotope scattering, and wave-like tunnelling between branches, on forces from r²SCAN+rVV10", "program": "Our DFT code, phono3py 4.13 and FourPhonon 1.3, with our own scripts for the force constants", "known_error": "In our test of r²SCAN near 300 K on 44 crystals that are bonded in three dimensions, it lay typically 13% above single crystals' measured values and 50% above polycrystals', and one in ten was off by a factor of 2."}, "notes": ["The conductivity is a mean over directions, for the perfect lattice as it is at 0 K, whether or not that survives to this temperature.", "The force constants were fitted to the forces in 108 randomly displaced supercells, with Born charges found by perturbation theory in our DFT code with r²SCAN.", "The strongest bonds set the cubic forces' share, which says little of a loosely held atom.", "The carriers' medians are weighted by the heat that each mode carries, and that of the free path needn't be the product of the other two. These medians follow whichever modes still carry the heat, so more scattering can raise them.", "Branches are counted from the lowest at each wavevector.", "The phonons' mesh has 3,969 wavevectors, and a listed mode's share of the heat is that of all its equivalent wavevectors together. The modes nearest Γ also stand for the longer waves that the mesh misses, so their shares, and those of the lowest frequencies, depend on the mesh.", "Tunnelling between branches is in the conductivity, and is left out of the shares of the heat and of the medians.", "The grains' walls are taken to scatter every phonon. The values by axis within one grain include tunnelling.", "The 4f levels of Pr, which scatter phonons and hold heat in a real crystal, are left out.", "Wavevectors q are in the reciprocal axes of the conventional cell.", "Our tests of these vibrations against measurement had no crystal with a partly filled 4f shell in the core.", "The remaining notes are on the crystal's structure and ground state.", "Pr is calculated as trivalent, with its 4f electrons held in the core, so their moment and levels are left out. Its PAW file is pslibrary's, regenerated with an added f projector that was set by agreement with VASP.", "The gap in r²SCAN+rVV10 is usually too narrow, but the 4f levels that are left out, above all Pr's and Tb's, can really lie inside a wide gap, and make the real one narrower still."], "values": {"conductivity_W_per_m_K": 3.7, "conductivity_by_axis_W_per_m_K": {"a": 4.3, "b": 4.3, "c": 2.5}, "isotopically_pure_conductivity_W_per_m_K": 3.7, "conductivity_in_100_nm_grains_W_per_m_K": 2.7, "conductivity_by_axis_within_one_100_nm_grain_W_per_m_K": {"a": 3.3, "b": 3.3, "c": 1.6}, "frequency_below_which_heat_is_carried_in_100_nm_grains_cm-1": {"50%": 62, "90%": 121}, "percent_of_heat_by_the_lowest_three_branches_in_100_nm_grains": 69, "lattice_thermal_diffusivity_mm2_per_s": 2.8, "isochoric_heat_capacity_MJ_per_m3_K": 1.33, "heat_carriers": {"median_free_path_nm": 24, "median_speed_km_per_s": 2.1, "median_lifetime_ps": 11, "percent_of_heat_capacity_that_carries_half_the_heat": 3.2}, "frequency_below_which_heat_is_carried_cm-1": {"50%": 54, "90%": 108}, "percent_of_heat_by_frequency_cm-1": {"0 to 20": 8, "20 to 40": 23, "40 to 60": 26, "60 to 80": 18, "80 to 100": 11, "100 to 120": 5, "120 to 140": 2, "140 to 160": 0, "160 to 180": 0, "over 180": 5}, "percent_of_heat_by_branch": {"1": 29, "2": 24, "3": 23, "4": 4, "5": 12, "6": 3, "7 to 12": 5}, "modes_that_carry_the_most_heat": [{"branch": 3, "at": "q = (1/21, 0, 0)", "equivalent_wavevectors": 6, "frequency_cm-1": 20, "speed_km_per_s": 4.7, "lifetime_ps": 46, "percent_of_heat": 2.5}, {"branch": 1, "at": "q = (0, 1/21, 1/3)", "equivalent_wavevectors": 6, "frequency_cm-1": 16, "speed_km_per_s": 2.6, "lifetime_ps": 130, "percent_of_heat": 2.1}, {"branch": 2, "at": "q = (1/21, 0, 1/3)", "equivalent_wavevectors": 6, "frequency_cm-1": 17, "speed_km_per_s": 2.6, "lifetime_ps": 110, "percent_of_heat": 1.9}, {"branch": 2, "at": "q = (1/21, 0, 0)", "equivalent_wavevectors": 6, "frequency_cm-1": 12, "speed_km_per_s": 2.8, "lifetime_ps": 74, "percent_of_heat": 1.5}, {"branch": 3, "at": "q = (0, 1/21, 1/3)", "equivalent_wavevectors": 6, "frequency_cm-1": 27, "speed_km_per_s": 4.0, "lifetime_ps": 36, "percent_of_heat": 1.4}, {"branch": 3, "at": "q = (1/21, 1/21, 0)", "equivalent_wavevectors": 6, "frequency_cm-1": 34, "speed_km_per_s": 4.4, "lifetime_ps": 30, "percent_of_heat": 1.2}, {"branch": 3, "at": "q = (0, 2/21, 1/3)", "equivalent_wavevectors": 6, "frequency_cm-1": 41, "speed_km_per_s": 4.0, "lifetime_ps": 37, "percent_of_heat": 1.1}, {"branch": 3, "at": "q = (0, 0, 1/3)", "equivalent_wavevectors": 2, "frequency_cm-1": 20, "speed_km_per_s": 4.1, "lifetime_ps": 56, "percent_of_heat": 1.0}], "heat_capacity_weighted_anharmonic_linewidth_percent_of_frequency": 1.9, "cubic_forces_at_classical_thermal_displacements_percent_of_harmonic": 21, "four_phonon_percent_of_heat_carrying_phonons_scattering": 10, "tunnelling_percent_of_conductivity": 2}, "structure": {"cell": {"a": 4.229, "c": 22.899}, "sites": [["Rb", "3a", 0, 0, 0], ["Pr", "3b", 0, 0, 0.5], ["S", "6c", 0, 0, 0.2339]], "relaxed_in": "r²SCAN+rVV10", "starting_structure": "a measured one from the Crystallography Open Database"}, "ground_state": {"method": "r²SCAN+rVV10", "program": "our DFT code", "energy_above_hull_meV_per_atom": 0, "magnetic_order_without_4f_moments": "none"}, "notes_on_the_results": {"notes": ["The conductivity would be 13% higher without four-phonon scattering, and 4% lower in the relaxation-time approximation.", "Our own correction for the longest sound waves, which phono3py's mesh samples poorly, gives 6% of the conductivity.", "By the fitted force constants, the lowest optical mode at Γ is 74 cm⁻¹, moving the atoms mostly perpendicular to c, with 68% of its kinetic energy on Rb and 30% on Pr; and the lowest mode of the waves that double the cell, at q = (0, 0, 3/2), is 42 cm⁻¹, moving the atoms mostly perpendicular to c, with 78% of its kinetic energy on Pr and 22% on S. A mode can be low because its atoms are heavy, so these shares needn't show which atom is held most loosely.", "A separate calculation of its harmonic spectrum, by frozen waves, found no imaginary mode at its own wavevectors."]}, "run_times": {"this_property": ["Drawing of randomly displaced supercells: 1 s on 4 vCPUs (Intel Xeon).", "Our DFT code, r²SCAN+rVV10 single point, 60 runs: from 6 s (32 atoms, 2×2×2 k-mesh) to 27 s (32 atoms, 24 k-points) on 16 vCPUs (AMD EPYC), summing to 11 min.", "Our DFT code, r²SCAN+rVV10 single point, 52 runs: from 11 s (16 atoms, 12 k-points) to 29 s (20 atoms, 16 k-points) on 4 vCPUs (AMD EPYC), summing to 14 min.", "Our DFT code, r²SCAN DFPT permittivity and Born charges with their ground state (4 atoms, 196 k-points, 256-point k-mesh for the field's response in a reduced basis, 672-point k-mesh for the sum of the electric susceptibility): 1.9 min on 4 vCPUs (AMD EPYC).", "phono3py and FourPhonon, phonon Boltzmann transport with three-phonon scattering and randomly sampled four-phonon processes, after a fit of force constants to given forces (4 atoms, 3,969 three-phonon q-points): 3.0 min on 16 vCPUs (Intel Xeon).", "Together these used 4.8 vCPU-hours."]}}